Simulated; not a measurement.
{"formula": "Mg2NiIn", "space_group": "P4/mmm", "property": "optical response and colour of a metal", "method": {"name": "r²SCAN", "program": "dft", "known_error": "In our tests on 21 metals, its reflectance near 633 nm missed the measured one by 4 percentage points in the median, but by 19 to 28 in copper, TiN and AuAl₂, and in an earlier test by 38 in VN."}, "notes": ["The spectrum is that of independent particles, without local fields or spin–orbit coupling. The free electrons' damping isn't calculated, but taken as 0.1 eV. The transitions between bands are smeared by 0.1 eV, and their lifetimes, which would smooth peaks and dips, are left out.", "A reflectance is a flat surface's at normal incidence, and the colour is that of its mirror reflection in daylight. They and ε are means over polarisations. The film is free-standing and has that mean ε, and the sunlight is AM1.5G. The sphere is far smaller than the wavelength, and a value for a range is a mean over photon energy. The dip is the lowest clear local minimum from 390 to 750 nm, and its place is only rough.", "The lowest plasmon is taken as the first energy at which ε₁ rises through zero with an ε₂ under 2, or under 5 if that zero is sharp. The strongest peak of energy loss can lie far higher. Over 8 eV ε₁ often grazes zero, so the plasmon can be many eV wide, and another zero could have counted. Its energy hasn't been tested against measurement."], "values": {"unscreened_plasma_energy_of_free_electrons_eV": 6.7, "least_unscreened_plasma_energy_over_polarisations_eV": 6.57, "polarisation_of_plasmon_and_onset": "none, as they are those of the mean ε", "lowest_plasmon_eV": 12.19, "interband_onset_eV": null, "reflectance_percent": {"450 nm": 73, "550 nm": 63, "633 nm": 70, "650 nm": 71}, "permittivity_at_633_nm": {"ε1": -14, "ε2": 19}, "dip_in_reflectance": {"wavelength_nm": 530, "reflectance_percent": 62}, "interband_ε2": {"0.5 eV": 65, "0.75 eV": 88, "1 eV": 41, "1.25 eV": 30, "1.5 eV": 26, "2 eV": 18, "3 eV": 10, "5 eV": 2.8}, "plasmonic_quality_−ε1/ε2_at_633_nm": 0.76, "colour_CIELAB": {"L*": 85, "a*": 6, "b*": -5, "C*": 8}, "sunlight_absorbed_by_an_opaque_piece_percent": 25, "daylight_through_a_10_nm_film_percent": 21, "width_of_hyperbolic_range_eV": 0.0, "absorption_of_a_small_sphere_in_water_um2_per_um3": {"400 to 700 nm": 12, "700 to 1350 nm": 3.0}, "mean_interband_ε2_from_800_to_2500_nm": 49}, "structure": {"cell": {"a": 3.078, "c": 7.58}, "sites": [["Mg", "2g", 0, 0, 0.1969], ["Ni", "1c", 0.5, 0.5, 0], ["In", "1d", 0.5, 0.5, 0.5]], "relaxed_in": "r²SCAN", "starting_structure": "a calculated one from the Alexandria database"}, "ground_state": {"method": "r²SCAN", "program": "dft", "energy_above_hull_meV_per_atom": 54, "magnetic_order": "none"}, "notes_on_the_results": {"notes": ["The free electrons' plasma energy is 6.70 eV (6.8 across c and 6.6 along c). With the transitions between bands, the lowest plasmon lies at 12.19 eV, where the mean ε₁ rises through zero and ε₂, with the free electrons' part, is 0.38.", "Up to 8 eV, the mean ε₂ of the transitions between bands has local peaks of 88 at 0.7 eV and 22 at 2.5 eV. It is already over 1 at 0.3 eV, the lowest energy that is looked at, so no onset is given. A clear window, in which it stays under 1 just above the plasmon, is looked for only where the plasmon lies under 5 eV.", "At 633 nm, depending on the polarisation, it reflects 72% across c and 66% along c, a contrast of 7 points by the unrounded values.", "Between 0.5 and 5 eV, a small sphere of it in water absorbs with its most prominent peak at 2.24 eV, where its cross-section for each volume is 13 μm² per μm³ and ε is −6.9 + 17i for the polarisation that absorbs most. By 5 eV that cross-section has risen further, to 135. The sphere's plasmon needs ε₁ near −3.5 and a small ε₂.", "The remaining notes are on the crystal's structure and ground state.", "Another structure of this formula, one from OQMD in space group P6_3/mmc, lies 51 meV per atom below the crystal."]}, "run_times": {"this_property": ["r²SCAN single point with independent-particle optics (4 atoms, 784 k-points, 196-point k-mesh for the optics, 54 bands, k·p interpolation between the k-points): 21 s on 4 vCPUs (AMD EPYC)."]}}